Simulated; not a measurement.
{"formula": "NaGe2VO6", "space_group": "C2/c", "property": "infrared spectrum", "method": {"name": "r²SCAN+U (U = 1 eV on V), from the harmonic vibrations at Γ and the Born charges, with those charges from Berry phases, and with the electronic permittivity in HSE06", "program": "dft", "known_error": "In our tests of r²SCAN on 200 measured infrared and Raman lines of 41 crystals, half of the frequencies were within 1.6% and nine in ten within 7%, soft ones worst, but no intensity was compared with a measurement; none of those tests was on a magnet."}, "notes": ["In our tests HSE06's electronic permittivity was 5% below the measured one in MnO, and 7 to 25% below PBEsol+U's in four oxides.", "By symmetry, the optical modes are 14Ag + 16Bg, seen in Raman spectra alone; and 13Au + 14Bu, seen in infrared spectra alone.", "Only a few kinds of bond are examined in naming a mode's motion, so it may also stretch others.", "The lines are at their harmonic, transverse frequencies. Stability away from Γ wasn't calculated. Intensities are areas, averaged over directions and for a mole of the formula as it's written. A relative one has the largest as 100, and is null where symmetry forbids the line. Brackets give the direction of the field that is absorbed. Only the main shares of the kinetic energy are given.", "The remaining notes are on the crystal's structure and ground state.", "In our tests on oxides, the gap in r²SCAN with a U missed measured ones by 0.5 eV on average, and was about as often too wide as too narrow.", "r²SCAN+U can choose the wrong magnetic order, or give one to a crystal that really has none."], "caution": "Some of these results are doubtful; see the notes after them.", "structure": {"cell": {"a": 9.982, "b": 8.795, "c": 5.477, "beta": 105.53}, "sites": [["Na", "4e", 0, 0.1911, 0.25], ["Ge", "8f", 0.2119, 0.0965, 0.7672], ["V", "4e", 0, 0.5914, 0.25], ["O", "8f", 0.1069, 0.4147, 0.1357], ["O", "8f", 0.1352, 0.2704, 0.6731], ["O", "8f", 0.1403, 0.0231, 1.004]], "relaxed_in": "r²SCAN+U (U = 1 eV on V)", "starting_structure": "a measured one from the Crystallography Open Database"}, "values": {"infrared_active_lines": 27, "strongest_line_cm-1": 729, "its_intensity_km_per_mol": 1244, "total_intensity_km_per_mol": 6911, "highest_polar_longitudinal_frequency_cm-1": 937, "lines": [{"frequency_cm-1": 87, "symmetry": "Ag", "relative_intensity": null, "raman_active": true, "kinetic_energy": "Ge 51%, O 49%"}, {"frequency_cm-1": 102, "symmetry": "Bg", "relative_intensity": null, "raman_active": true, "kinetic_energy": "Ge 58%, O 24%, Na 16%"}, {"frequency_cm-1": 125, "symmetry": "Bu (⊥ b)", "relative_intensity": 0, "raman_active": false, "kinetic_energy": "O 56%, V 20%, Ge 18%"}, {"frequency_cm-1": 126, "symmetry": "Ag", "relative_intensity": null, "raman_active": true, "kinetic_energy": "O 48%, Ge 47%"}, {"frequency_cm-1": 143, "symmetry": "Bg", "relative_intensity": null, "raman_active": true, "kinetic_energy": "Na 74%, O 20%"}, {"frequency_cm-1": 145, "symmetry": "Bu (⊥ b)", "relative_intensity": 2, "raman_active": false, "kinetic_energy": "Na 68%"}, {"frequency_cm-1": 157, "symmetry": "Au (∥ b)", "relative_intensity": 3, "raman_active": false, "kinetic_energy": "Ge 40%, O 37%, V 22%"}, {"frequency_cm-1": 157, "symmetry": "Ag", "relative_intensity": null, "raman_active": true, "kinetic_energy": "O 41%, Ge 33%, Na 16%"}, {"frequency_cm-1": 162, "symmetry": "Bg", "relative_intensity": null, "raman_active": true, "kinetic_energy": "O 38%, Ge 34%, V 20%"}, {"frequency_cm-1": 181, "symmetry": "Ag", "relative_intensity": null, "raman_active": true, "kinetic_energy": "Na 32%, Ge 30%, V 26%"}, {"frequency_cm-1": 184, "symmetry": "Bg", "relative_intensity": null, "raman_active": true, "kinetic_energy": "Na 60%"}, {"frequency_cm-1": 195, "symmetry": "Au (∥ b)", "relative_intensity": 5, "raman_active": false, "kinetic_energy": "Na 78%"}, {"frequency_cm-1": 210, "symmetry": "Bu (⊥ b)", "relative_intensity": 24, "raman_active": false, "kinetic_energy": "O 53%, Ge 38%"}, {"frequency_cm-1": 210, "symmetry": "Bu (⊥ b)", "relative_intensity": 4, "raman_active": false, "kinetic_energy": "Na 75%, O 18%"}, {"frequency_cm-1": 224, "symmetry": "Bu (⊥ b)", "relative_intensity": 9, "raman_active": false, "kinetic_energy": "O 55%, V 22%, Ge 22%"}, {"frequency_cm-1": 232, "symmetry": "Bg", "relative_intensity": null, "raman_active": true, "kinetic_energy": "O 46%, Ge 26%, V 18%"}, {"frequency_cm-1": 233, "symmetry": "Bu (⊥ b)", "relative_intensity": 2, "raman_active": false, "kinetic_energy": "O 49%, Na 29%, Ge 17%"}, {"frequency_cm-1": 233, "symmetry": "Au (∥ b)", "relative_intensity": 5, "raman_active": false, "kinetic_energy": "O 73%, Ge 19%"}, {"frequency_cm-1": 234, "symmetry": "Ag", "relative_intensity": null, "raman_active": true, "kinetic_energy": "Na 46%, Ge 27%, O 23%"}, {"frequency_cm-1": 245, "symmetry": "Au (∥ b)", "relative_intensity": 0, "raman_active": false, "kinetic_energy": "O 49%, Ge 46%"}, {"frequency_cm-1": 250, "symmetry": "Bg", "relative_intensity": null, "raman_active": true, "kinetic_energy": "O 46%, Ge 33%, Na 17%"}, {"frequency_cm-1": 256, "symmetry": "Bg", "relative_intensity": null, "raman_active": true, "kinetic_energy": "O 52%, V 23%, Ge 15%"}, {"frequency_cm-1": 280, "symmetry": "Bg", "relative_intensity": null, "raman_active": true, "kinetic_energy": "O 60%, V 30%"}, {"frequency_cm-1": 287, "symmetry": "Au (∥ b)", "relative_intensity": 0, "raman_active": false, "kinetic_energy": "O 44%, Ge 33%"}, {"frequency_cm-1": 294, "symmetry": "Ag", "relative_intensity": null, "raman_active": true, "kinetic_energy": "O 86%"}, {"frequency_cm-1": 304, "symmetry": "Ag", "relative_intensity": null, "raman_active": true, "kinetic_energy": "O 50%, V 28%, Ge 22%"}, {"frequency_cm-1": 308, "symmetry": "Bu (⊥ b)", "relative_intensity": 12, "raman_active": false, "kinetic_energy": "O 82%"}, {"frequency_cm-1": 310, "symmetry": "Bg", "relative_intensity": null, "raman_active": true, "kinetic_energy": "O 61%, V 31%"}, {"frequency_cm-1": 345, "symmetry": "Au (∥ b)", "relative_intensity": 26, "raman_active": false, "kinetic_energy": "O 91%"}, {"frequency_cm-1": 354, "symmetry": "Ag", "relative_intensity": null, "raman_active": true, "kinetic_energy": "O 88%"}, {"frequency_cm-1": 367, "symmetry": "Bu (⊥ b)", "relative_intensity": 13, "raman_active": false, "kinetic_energy": "O 66%, V 29%"}, {"frequency_cm-1": 378, "symmetry": "Au (∥ b)", "relative_intensity": 15, "raman_active": false, "kinetic_energy": "O 84%, Ge 16%"}, {"frequency_cm-1": 391, "symmetry": "Bg", "relative_intensity": null, "raman_active": true, "kinetic_energy": "O 52%, V 36%"}, {"frequency_cm-1": 411, "symmetry": "Au (∥ b)", "relative_intensity": 21, "raman_active": false, "kinetic_energy": "O 57%, V 33%"}, {"frequency_cm-1": 412, "symmetry": "Ag", "relative_intensity": null, "raman_active": true, "kinetic_energy": "O 71%, Ge 20%"}, {"frequency_cm-1": 431, "symmetry": "Bu (⊥ b)", "relative_intensity": 78, "raman_active": false, "kinetic_energy": "O 48%, V 39%"}, {"frequency_cm-1": 440, "symmetry": "Ag", "relative_intensity": null, "raman_active": true, "kinetic_energy": "O 86%"}, {"frequency_cm-1": 445, "symmetry": "Bu (⊥ b)", "relative_intensity": 14, "raman_active": false, "kinetic_energy": "O 72%, V 16%"}, {"frequency_cm-1": 454, "symmetry": "Bg", "relative_intensity": null, "raman_active": true, "kinetic_energy": "O 72%"}, {"frequency_cm-1": 465, "symmetry": "Bg", "relative_intensity": null, "raman_active": true, "kinetic_energy": "O 84%"}, {"frequency_cm-1": 479, "symmetry": "Au (∥ b)", "relative_intensity": 24, "raman_active": false, "kinetic_energy": "O 70%, Ge 29%"}, {"frequency_cm-1": 506, "symmetry": "Bu (⊥ b)", "relative_intensity": 19, "raman_active": false, "kinetic_energy": "O 65%, Ge 29%"}, {"frequency_cm-1": 509, "symmetry": "Au (∥ b)", "relative_intensity": 3, "raman_active": false, "kinetic_energy": "O 82%, Ge 17%"}, {"frequency_cm-1": 533, "symmetry": "Bg", "relative_intensity": null, "raman_active": true, "kinetic_energy": "O 62%, Ge 37%"}, {"frequency_cm-1": 545, "symmetry": "Ag", "relative_intensity": null, "raman_active": true, "kinetic_energy": "O 78%, Ge 22%"}, {"frequency_cm-1": 729, "symmetry": "Bu (⊥ b)", "relative_intensity": 100, "raman_active": false, "kinetic_energy": "O 83%, Ge 17%", "motion": "stretches Ge–O"}, {"frequency_cm-1": 739, "symmetry": "Bg", "relative_intensity": null, "raman_active": true, "kinetic_energy": "O 90%", "motion": "stretches Ge–O"}, {"frequency_cm-1": 749, "symmetry": "Au (∥ b)", "relative_intensity": 0, "raman_active": false, "kinetic_energy": "O 88%", "motion": "stretches Ge–O"}, {"frequency_cm-1": 771, "symmetry": "Ag", "relative_intensity": null, "raman_active": true, "kinetic_energy": "O 85%, Ge 15%", "motion": "stretches Ge–O"}, {"frequency_cm-1": 773, "symmetry": "Bg", "relative_intensity": null, "raman_active": true, "kinetic_energy": "O 84%, Ge 16%", "motion": "stretches Ge–O"}, {"frequency_cm-1": 790, "symmetry": "Bu (⊥ b)", "relative_intensity": 68, "raman_active": false, "kinetic_energy": "O 91%", "motion": "stretches Ge–O"}, {"frequency_cm-1": 796, "symmetry": "Ag", "relative_intensity": null, "raman_active": true, "kinetic_energy": "O 90%", "motion": "stretches Ge–O"}, {"frequency_cm-1": 813, "symmetry": "Au (∥ b)", "relative_intensity": 91, "raman_active": false, "kinetic_energy": "O 88%", "motion": "stretches Ge–O"}, {"frequency_cm-1": 822, "symmetry": "Bu (⊥ b)", "relative_intensity": 12, "raman_active": false, "kinetic_energy": "O 91%", "motion": "stretches Ge–O"}, {"frequency_cm-1": 860, "symmetry": "Ag", "relative_intensity": null, "raman_active": true, "kinetic_energy": "O 93%", "motion": "stretches Ge–O"}, {"frequency_cm-1": 903, "symmetry": "Au (∥ b)", "relative_intensity": 4, "raman_active": false, "kinetic_energy": "O 97%", "motion": "stretches Ge–O"}, {"frequency_cm-1": 907, "symmetry": "Bg", "relative_intensity": null, "raman_active": true, "kinetic_energy": "O 96%", "motion": "stretches Ge–O"}]}, "ground_state": {"method": "r²SCAN+U", "program": "dft", "energy_above_hull_meV_per_atom": 0, "magnetic_order": "antiferromagnetic"}, "notes_on_the_results": {"notes": ["The second strongest line, at 813 cm⁻¹, is 91% as strong as the strongest, so a small error could make them change places.", "The Born charges, as means over directions and each element's atoms, are 1.13 for Na, 3.53 for Ge, 3.58 for V and −1.96 for O. A line's dipole needn't follow from the mean Born charges, since their principal values run from 2.83 to 4.16 for V and from −3.51 to −1.20 for O."]}, "run_times": {"this_property": ["r²SCAN+U finite-difference Γ-point phonons with their ground state (20 atoms, 60 k-points, spin-polarised): 13 min on 16 vCPUs (AMD EPYC).", "r²SCAN+U single point with Berry-phase polarisation, 31 runs (20 atoms, 150 k-points, spin-polarised): 23 to 85 s each on 16 vCPUs (AMD EPYC), summing to 26 min.", "HSE06 single point (20 atoms, 24 k-points, spin-polarised): 4.4 min on 16 vCPUs (AMD EPYC).", "HSE06 DFPT permittivity and Born charges with their ground state (20 atoms, 24 k-points, further k-points of its own for the field's response, spin-polarised): 6.0 min on 32 vCPUs (AMD EPYC).", "Together these used 15 vCPU-hours."]}}